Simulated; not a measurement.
{"step": "CNH2* → CNH* + H*", "face": "γ-TiAl(110)", "about": "Part of a network of reactions for the thermal atomic layer deposition of TiAl on itself. The slab was cut from the crystal at rev-vdW-DF2's lattice (a = 2.808, c = 4.064 Å), and is 8.4 Å thick, with its lowest 57% of atoms held and Al outermost. Its indices are those of the usual four-atom cell, whose a is √2 times that one. In rev-vdW-DF2 it had the lowest surface energy, by only 1 to 3%, of 8 endings of 5 low-index faces that aren't polar, each in its smallest cell, at chemical potentials midway between those of the film's equilibria with its two neighbouring solids. In rev-vdW-DF2's tests of this slab with Cl, CO and an adatom, a finer k-mesh than the energies' moved an energy of adsorption by up to 0.02 eV (1.3%), a wider cell (where the site was the same) by 0.02 eV (1.4%), and more held layers by 0.09 eV (6.0%), where the percentages are of those energies' mean size. The film is taken to be this form of the crystal, though it may grow in another, or be amorphous. The clean slab has no moment in rev-vdW-DF2, but r²SCAN+rVV10 has a magnetic state that is 5 meV an atom lower, which isn't used.", "method": "Plane-wave PAW DFT in our DFT code. rev-vdW-DF2 made the structures and vibrations, from starts that learned potentials proposed, and r²SCAN+rVV10, optB88-vdW and RPBE are single points on those structures. optB88-vdW is close kin to rev-vdW-DF2, so their agreement shows little, and RPBE has no dispersion, so it binds large fragments too weakly. A star marks what is adsorbed. Each fragment is alone in its cell on a clean face, where a film that grows is crowded and rough. Energies are electronic, with no zero-point energy unless they say so. The slab is Al48Ti36, with its lowest 48 atoms held, in a cell of 1.37 nm² by 25 Å, with a dipole correction. Its k-mesh is 2×2 shifted for structures and 3×3 for energies, which are extrapolated from a Gaussian smearing of 0.2 eV. Each energy had a search for lower electronic states. rev-vdW-DF2's also tested for a magnet, and the other methods have spin only where it found one. Wavenumbers are with the slab held still, so by the reduced mass the stretch of a bond to one of its atoms is too low, by up to about half where that atom is much the lighter. Reactants and products are each at their lowest found, and apart, from runs that aren't among those timed here. Atoms count as bonded within 1.22 times the sum of their covalent radii plus 0.1 Å, and hollows of different stacking aren't told apart.", "search": "The learned potential PET-MAD began 18 scans and 40 guesses with the bonds half made, and refined the lowest, which it also tried at 24 other places. Another learned potential climbed from 32 copies of the lowest tops. DFT tried 1 of the lowest paths, and a lower one may exist. Moves between sites and conformers are taken to be faster than the step. One calculator jumped between all these structures, which is the likely cause of any warning on its trajectory's energy.", "known_errors": ["Against 15 barriers of small molecules on Ru, Rh, Ir and NiAl, derived from measurements (three are those of functionals that match molecular beams, one of them RPBE), the mean absolute error was 0.41 eV (46% of the mean size) in rev-vdW-DF2, 0.50 (55%) in r²SCAN+rVV10, 0.35 (39%) in optB88-vdW and 0.16 (18%) in RPBE. On average rev-vdW-DF2 put the 7 from the gas 0.56 eV (77%) too low, the 5 splittings on the surface 0.29 eV (31%) too low and the 3 recombinations 0.28 eV (22%) too high. In rev-vdW-DF2, 29 differences between them of over 0.2 eV (0.87 on average) were 58% off, and 86% had the right sign. So rev-vdW-DF2 missed our pass mark (0.2 eV and 25%, with differences under 50% off and 85% right in sign). RPBE met it. Trends between faces are barely tested. No measured case had a halogen, a precursor or a large ligand, or was on Mo or a silicide.", "A random 162 steps were searched again on PET-MAD alone, about three times as hard and from another seed. In rev-vdW-DF2 its top was over 0.1 eV lower (about 14% of a typical barrier) in 24, and that much higher in 11. Only 10 of the lower ones were converged saddles that lead to the products, and those were at most 0.5 eV lower.", "As a test of the program alone, VASP made r²SCAN+rVV10 single points on the same structures for 1099 steps of smaller fragments without spin. Its barriers differed from our DFT code's by a mean 0.004 eV (0.6% of their mean size), and by at most 0.03."], "outcome": "The top is a saddle that was converged on DFT's forces, with a negative curvature along its mode. DFT relaxations from its two sides gave the structures before and after it. Those could stop at 0.05 eV/Å, so either may be a shelf and no true minimum.", "top_above_the_reactants_eV": {"rev-vdW-DF2": 1.18, "r²SCAN+rVV10": 1.27, "optB88-vdW": 1.21, "RPBE": 1.34, "range": "0.16 eV, 13% of their mean size (0.09 eV without RPBE)"}, "reaction_energy_eV": {"rev-vdW-DF2": -0.36, "r²SCAN+rVV10": -0.33, "optB88-vdW": -0.38, "RPBE": -0.16, "range": "0.22 eV, 72% of their mean size (0.05 eV without RPBE)", "signs": "agree"}, "rates": {"about": "By transition-state theory, at kT/h over the highest in free energy of the top and the two sides, with no tunnelling, diffusion or count of equivalent paths. Where two fragments meet, a constant is per site, and is to be multiplied by both coverages. The adsorbate's atoms vibrate harmonically on a rigid slab, with imaginary modes and those under 50 cm⁻¹ raised to that, which understates the entropy of what is loosely bound.", "°C": [200, 300, 400], "forward": {"rev-vdW-DF2_zero_point_change_to_the_top_eV": -0.19, "rev-vdW-DF2_prefactor_over_the_top_at_300_°C_per_s": "7.3e+12", "log10_rate_constant_per_s": {"rev-vdW-DF2": [2.2, 4.1, 5.5], "r²SCAN+rVV10": [1.2, 3.3, 4.8], "optB88-vdW": [2.0, 3.9, 5.3], "RPBE": [0.5, 2.7, 4.3], "range": [1.7, 1.4, 1.2], "range_without_RPBE": [1.0, 0.8, 0.7]}}, "backward": {"rev-vdW-DF2_zero_point_change_to_the_top_eV": -0.05, "rev-vdW-DF2_prefactor_over_the_top_at_300_°C_per_s": "9.3e+12", "log10_rate_constant_per_s": {"rev-vdW-DF2": [-3.0, -0.2, 1.8], "r²SCAN+rVV10": [-3.7, -0.7, 1.4], "optB88-vdW": [-3.5, -0.6, 1.4], "RPBE": [-2.6, 0.2, 2.1], "range": [1.1, 0.9, 0.7], "range_without_RPBE": [0.7, 0.5, 0.4]}}}, "in_rev-vdW-DF2": {"apart": {"CNH2*": "C to 2 Al and 2 Ti; N to 1 Al", "CNH*": "C to 2 Al and 2 Ti; N to 1 Al and 1 Ti", "H*": "H to 1 Al and 2 Ti"}, "along_the_path": {"before": {"eV_against_the_top_on_the_structures_mesh": -1.2, "parting_N2–H4_Å": 1.03, "bonded": "C to 2 Al and 2 Ti; N to 1 Al"}, "top": {"eV_against_the_top_on_the_structures_mesh": 0.0, "parting_N2–H4_Å": 1.33, "bonded": "C to 2 Al and 2 Ti; N to 1 Al and 1 Ti; H to 1 Ti"}, "after": {"eV_against_the_top_on_the_structures_mesh": -1.49, "parting_N2–H4_Å": 2.57, "bonded": "C to 2 Al and 2 Ti; N to 1 Al and 1 Ti; H to 1 Al and 2 Ti"}}, "at_the_top": {"bonds_to_the_slab_Å": {"C1–Ti(s)": [1.98, 2.2], "C1–Al(s)": [2.09, 2.35], "N2–Al(s)": [1.99], "N2–Ti(s)": [2.53], "H4–Ti(s)": [2.04]}, "own_bonds_Å": {"C1–N2": 1.41, "N2–H3": 1.03, "N2–H4": 1.33}, "bader_charge_e": -2.1, "bader_charges_e": {"C1": -1.07, "N2": -1.28, "H3": 0.38, "H4": -0.13}, "work_function_eV": {"clean": 4.29, "with_it": 3.96}, "d_band_centre_of_the_bonded_atoms_when_clean_eV": 1.13, "largest_move_of_a_slab_atom_Å": 0.3, "wavenumbers_cm-1": "1201i 226 331 381 420 464 649 956 1090 1156 1377 3261", "structure_Å": "C1 0.00 0.00 0.26; N2 -0.74 0.82 1.13; H3 -0.35 0.99 2.08; H4 -0.74 2.09 0.71; Ti(s) -0.11 -1.22 -1.30; Ti(s) -0.15 1.64 -1.19; Al(s) 2.07 0.15 0.07; Al(s) -2.34 0.11 0.20"}}, "run_times": ["a search for a fragment's poses with the learned potential PET-MAD (88 atoms): 227 s on 16 vCPUs (AMD EPYC).", "a search for a step's saddles with the learned potential PET-MAD (88 atoms): 760 s on 16 vCPUs (AMD EPYC).", "rev-vdW-DF2 search for a saddle and its ends in our DFT code, with the learned potential PET-MAD choosing the steps (88 atoms): 323 s on 16 vCPUs (AMD EPYC).", "rev-vdW-DF2 relaxation of a slab in our DFT code (84 atoms): 24 s on 16 vCPUs (AMD EPYC).", "rev-vdW-DF2 single point on a slab in our DFT code, with a search for lower electronic states, 3 runs (84 to 88 atoms): 22 to 963 s each on 16 vCPUs (AMD EPYC, Intel Xeon).", "r²SCAN+rVV10 single point on a slab in our DFT code, with a search for lower electronic states, 2 runs (84 to 88 atoms): 85 to 362 s each on 16 vCPUs (AMD EPYC, Intel Xeon).", "optB88-vdW single point on a slab in our DFT code, with a search for lower electronic states, 2 runs (84 to 88 atoms): 35 to 92 s each on 16 vCPUs (AMD EPYC, Intel Xeon).", "RPBE single point on a slab in our DFT code, with a search for lower electronic states, 2 runs (84 to 88 atoms): 26 to 58 s each on 16 vCPUs (AMD EPYC, Intel Xeon).", "searches for saddles and their ends with a learned potential, and not DFT (88 atoms): 19 s on one shared H100.", "rev-vdW-DF2 force constants of an adsorbate by finite differences in our DFT code (88 atoms): 1,068 s on 16 vCPUs (Intel Xeon)."]}